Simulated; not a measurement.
{"formula": "Sr8PtSi2O14", "space_group": "C2", "property": "infrared spectrum", "method": {"name": "r²SCAN, from the harmonic vibrations at Γ and the Born charges", "program": "dft", "known_error": "In our tests of r²SCAN on 200 measured infrared and Raman lines of 41 crystals, half of the frequencies were within 1.6% and nine in ten within 7%, soft ones worst, but no intensity was compared with a measurement."}, "notes": ["By symmetry, the optical modes are 36A + 36B, seen in both Raman and infrared spectra.", "Only a few kinds of bond are examined in naming a mode's motion, so it may also stretch others.", "The lines are at their harmonic, transverse frequencies. Stability away from Γ wasn't calculated. Intensities are areas, averaged over directions and for a mole of the formula as it's written. A relative one has the largest as 100. Brackets give the direction of the field that is absorbed. Only the main shares of the kinetic energy are given.", "The values leave out spin–orbit coupling.", "The remaining notes are on the crystal's structure and ground state.", "In our tests on compounds of Rh, Ir, Pd, Pt or Au with oxygen or a halogen, the gap in r²SCAN was typically 30 to 50% narrower than HSE06's, which may itself be too wide."], "caution": "Some of these results are doubtful; see the notes after them.", "structure": {"cell": {"a": 18.93, "b": 5.729, "c": 7.183, "beta": 110.54}, "sites": [["Sr", "4c", 0.0225, 0, 0.8007], ["Sr", "4c", 0.0924, 0.4808, 0.4596], ["Sr", "4c", 0.167, 0.5014, 0.9956], ["Sr", "4c", 0.1852, 0.9958, 0.292], ["Pt", "2a", 0, 0.5003, 0], ["Si", "4c", 0.1712, 0.9787, 0.7063], ["O", "4c", 0.0383, 0.5033, 0.7598], ["O", "4c", 0.0802, 0.261, 0.1414], ["O", "4c", 0.0799, 0.7381, 0.1406], ["O", "4c", 0.0874, 0.0205, 0.541], ["O", "4c", 0.1737, 0.0283, 0.9315], ["O", "4c", 0.1974, 0.7086, 0.6965], ["O", "4c", 0.2302, 0.1551, 0.6565]], "relaxed_in": "r²SCAN", "starting_structure": "a calculated one from the Materials Project"}, "values": {"infrared_active_lines": 72, "strongest_line_cm-1": 892, "its_intensity_km_per_mol": 1539, "total_intensity_km_per_mol": 14327, "highest_polar_longitudinal_frequency_cm-1": 978, "lines": [{"frequency_cm-1": 39, "symmetry": "B (⊥ b)", "relative_intensity": 6, "raman_active": true, "kinetic_energy": "O 49%, Sr 43%"}, {"frequency_cm-1": 68, "symmetry": "A (∥ b)", "relative_intensity": 0, "raman_active": true, "kinetic_energy": "O 62%, Sr 32%"}, {"frequency_cm-1": 76, "symmetry": "B (⊥ b)", "relative_intensity": 2, "raman_active": true, "kinetic_energy": "Sr 84%, O 15%"}, {"frequency_cm-1": 83, "symmetry": "A (∥ b)", "relative_intensity": 4, "raman_active": true, "kinetic_energy": "Sr 75%, O 24%"}, {"frequency_cm-1": 83, "symmetry": "B (⊥ b)", "relative_intensity": 0, "raman_active": true, "kinetic_energy": "Sr 71%, O 28%"}, {"frequency_cm-1": 91, "symmetry": "B (⊥ b)", "relative_intensity": 0, "raman_active": true, "kinetic_energy": "Sr 69%, O 30%"}, {"frequency_cm-1": 98, "symmetry": "A (∥ b)", "relative_intensity": 0, "raman_active": true, "kinetic_energy": "Sr 89%"}, {"frequency_cm-1": 103, "symmetry": "A (∥ b)", "relative_intensity": 7, "raman_active": true, "kinetic_energy": "Sr 78%, O 18%"}, {"frequency_cm-1": 110, "symmetry": "B (⊥ b)", "relative_intensity": 0, "raman_active": true, "kinetic_energy": "Sr 79%"}, {"frequency_cm-1": 114, "symmetry": "B (⊥ b)", "relative_intensity": 0, "raman_active": true, "kinetic_energy": "Sr 83%"}, {"frequency_cm-1": 116, "symmetry": "A (∥ b)", "relative_intensity": 37, "raman_active": true, "kinetic_energy": "Sr 56%, O 23%, Pt 19%"}, {"frequency_cm-1": 120, "symmetry": "B (⊥ b)", "relative_intensity": 8, "raman_active": true, "kinetic_energy": "Sr 59%, O 23%, Pt 17%"}, {"frequency_cm-1": 122, "symmetry": "A (∥ b)", "relative_intensity": 3, "raman_active": true, "kinetic_energy": "Sr 86%"}, {"frequency_cm-1": 125, "symmetry": "A (∥ b)", "relative_intensity": 2, "raman_active": true, "kinetic_energy": "Sr 64%, O 25%"}, {"frequency_cm-1": 132, "symmetry": "B (⊥ b)", "relative_intensity": 19, "raman_active": true, "kinetic_energy": "Sr 74%"}, {"frequency_cm-1": 133, "symmetry": "A (∥ b)", "relative_intensity": 3, "raman_active": true, "kinetic_energy": "Sr 86%"}, {"frequency_cm-1": 136, "symmetry": "B (⊥ b)", "relative_intensity": 6, "raman_active": true, "kinetic_energy": "Sr 51%, Pt 26%, O 21%"}, {"frequency_cm-1": 141, "symmetry": "A (∥ b)", "relative_intensity": 1, "raman_active": true, "kinetic_energy": "Sr 83%"}, {"frequency_cm-1": 142, "symmetry": "B (⊥ b)", "relative_intensity": 0, "raman_active": true, "kinetic_energy": "O 71%, Sr 15%"}, {"frequency_cm-1": 149, "symmetry": "A (∥ b)", "relative_intensity": 0, "raman_active": true, "kinetic_energy": "Sr 47%, O 31%, Pt 16%"}, {"frequency_cm-1": 160, "symmetry": "B (⊥ b)", "relative_intensity": 0, "raman_active": true, "kinetic_energy": "Sr 67%, O 30%"}, {"frequency_cm-1": 163, "symmetry": "A (∥ b)", "relative_intensity": 1, "raman_active": true, "kinetic_energy": "Sr 83%"}, {"frequency_cm-1": 164, "symmetry": "B (⊥ b)", "relative_intensity": 4, "raman_active": true, "kinetic_energy": "O 41%, Sr 37%, Pt 18%"}, {"frequency_cm-1": 171, "symmetry": "B (⊥ b)", "relative_intensity": 20, "raman_active": true, "kinetic_energy": "Sr 51%, O 34%"}, {"frequency_cm-1": 174, "symmetry": "A (∥ b)", "relative_intensity": 4, "raman_active": true, "kinetic_energy": "Sr 58%, O 40%"}, {"frequency_cm-1": 176, "symmetry": "A (∥ b)", "relative_intensity": 11, "raman_active": true, "kinetic_energy": "Sr 58%, O 36%"}, {"frequency_cm-1": 179, "symmetry": "B (⊥ b)", "relative_intensity": 1, "raman_active": true, "kinetic_energy": "Sr 61%, O 35%"}, {"frequency_cm-1": 184, "symmetry": "A (∥ b)", "relative_intensity": 5, "raman_active": true, "kinetic_energy": "Sr 69%, O 28%"}, {"frequency_cm-1": 185, "symmetry": "B (⊥ b)", "relative_intensity": 3, "raman_active": true, "kinetic_energy": "Sr 56%, O 27%, Pt 15%"}, {"frequency_cm-1": 192, "symmetry": "B (⊥ b)", "relative_intensity": 0, "raman_active": true, "kinetic_energy": "O 49%, Sr 40%"}, {"frequency_cm-1": 194, "symmetry": "B (⊥ b)", "relative_intensity": 0, "raman_active": true, "kinetic_energy": "O 58%, Sr 38%"}, {"frequency_cm-1": 198, "symmetry": "A (∥ b)", "relative_intensity": 2, "raman_active": true, "kinetic_energy": "Sr 67%, O 29%"}, {"frequency_cm-1": 216, "symmetry": "B (⊥ b)", "relative_intensity": 40, "raman_active": true, "kinetic_energy": "O 53%, Sr 39%"}, {"frequency_cm-1": 217, "symmetry": "A (∥ b)", "relative_intensity": 2, "raman_active": true, "kinetic_energy": "Sr 50%, O 43%"}, {"frequency_cm-1": 221, "symmetry": "B (⊥ b)", "relative_intensity": 59, "raman_active": true, "kinetic_energy": "O 54%, Sr 33%"}, {"frequency_cm-1": 230, "symmetry": "A (∥ b)", "relative_intensity": 1, "raman_active": true, "kinetic_energy": "O 74%"}, {"frequency_cm-1": 246, "symmetry": "B (⊥ b)", "relative_intensity": 35, "raman_active": true, "kinetic_energy": "O 69%, Sr 20%"}, {"frequency_cm-1": 258, "symmetry": "A (∥ b)", "relative_intensity": 3, "raman_active": true, "kinetic_energy": "O 66%, Sr 17%, Si 16%"}, {"frequency_cm-1": 273, "symmetry": "A (∥ b)", "relative_intensity": 0, "raman_active": true, "kinetic_energy": "O 85%"}, {"frequency_cm-1": 281, "symmetry": "A (∥ b)", "relative_intensity": 1, "raman_active": true, "kinetic_energy": "O 84%"}, {"frequency_cm-1": 295, "symmetry": "B (⊥ b)", "relative_intensity": 0, "raman_active": true, "kinetic_energy": "O 99%"}, {"frequency_cm-1": 298, "symmetry": "A (∥ b)", "relative_intensity": 8, "raman_active": true, "kinetic_energy": "O 91%"}, {"frequency_cm-1": 335, "symmetry": "A (∥ b)", "relative_intensity": 2, "raman_active": true, "kinetic_energy": "O 98%"}, {"frequency_cm-1": 345, "symmetry": "B (⊥ b)", "relative_intensity": 12, "raman_active": true, "kinetic_energy": "O 95%"}, {"frequency_cm-1": 362, "symmetry": "A (∥ b)", "relative_intensity": 0, "raman_active": true, "kinetic_energy": "O 99%", "motion": "bends SiO₄ groups"}, {"frequency_cm-1": 369, "symmetry": "A (∥ b)", "relative_intensity": 0, "raman_active": true, "kinetic_energy": "O 96%", "motion": "bends SiO₄ groups"}, {"frequency_cm-1": 378, "symmetry": "B (⊥ b)", "relative_intensity": 5, "raman_active": true, "kinetic_energy": "O 96%", "motion": "bends SiO₄ groups"}, {"frequency_cm-1": 386, "symmetry": "B (⊥ b)", "relative_intensity": 4, "raman_active": true, "kinetic_energy": "O 94%"}, {"frequency_cm-1": 388, "symmetry": "A (∥ b)", "relative_intensity": 0, "raman_active": true, "kinetic_energy": "O 97%"}, {"frequency_cm-1": 400, "symmetry": "B (⊥ b)", "relative_intensity": 2, "raman_active": true, "kinetic_energy": "O 98%"}, {"frequency_cm-1": 419, "symmetry": "B (⊥ b)", "relative_intensity": 77, "raman_active": true, "kinetic_energy": "O 81%, Pt 16%", "motion": "stretches Pt–O"}, {"frequency_cm-1": 435, "symmetry": "A (∥ b)", "relative_intensity": 0, "raman_active": true, "kinetic_energy": "O 94%"}, {"frequency_cm-1": 457, "symmetry": "B (⊥ b)", "relative_intensity": 45, "raman_active": true, "kinetic_energy": "O 88%"}, {"frequency_cm-1": 488, "symmetry": "A (∥ b)", "relative_intensity": 16, "raman_active": true, "kinetic_energy": "O 73%, Si 26%", "motion": "bends SiO₄ groups"}, {"frequency_cm-1": 493, "symmetry": "A (∥ b)", "relative_intensity": 3, "raman_active": true, "kinetic_energy": "O 95%", "motion": "stretches Pt–O"}, {"frequency_cm-1": 496, "symmetry": "B (⊥ b)", "relative_intensity": 2, "raman_active": true, "kinetic_energy": "O 71%, Si 27%", "motion": "bends SiO₄ groups"}, {"frequency_cm-1": 510, "symmetry": "B (⊥ b)", "relative_intensity": 26, "raman_active": true, "kinetic_energy": "O 76%, Si 23%", "motion": "bends SiO₄ groups"}, {"frequency_cm-1": 514, "symmetry": "A (∥ b)", "relative_intensity": 1, "raman_active": true, "kinetic_energy": "O 79%, Si 20%", "motion": "bends SiO₄ groups"}, {"frequency_cm-1": 522, "symmetry": "B (⊥ b)", "relative_intensity": 3, "raman_active": true, "kinetic_energy": "O 78%, Si 20%", "motion": "bends SiO₄ groups"}, {"frequency_cm-1": 524, "symmetry": "A (∥ b)", "relative_intensity": 0, "raman_active": true, "kinetic_energy": "O 80%, Si 18%", "motion": "bends SiO₄ groups"}, {"frequency_cm-1": 555, "symmetry": "A (∥ b)", "relative_intensity": 72, "raman_active": true, "kinetic_energy": "O 88%", "motion": "stretches Pt–O"}, {"frequency_cm-1": 600, "symmetry": "B (⊥ b)", "relative_intensity": 23, "raman_active": true, "kinetic_energy": "O 95%", "motion": "stretches Pt–O"}, {"frequency_cm-1": 615, "symmetry": "B (⊥ b)", "relative_intensity": 31, "raman_active": true, "kinetic_energy": "O 94%", "motion": "stretches Pt–O"}, {"frequency_cm-1": 649, "symmetry": "A (∥ b)", "relative_intensity": 0, "raman_active": true, "kinetic_energy": "O 99%", "motion": "stretches Pt–O"}, {"frequency_cm-1": 843, "symmetry": "B (⊥ b)", "relative_intensity": 1, "raman_active": true, "kinetic_energy": "O 99%", "motion": "stretches Si–O symmetrically"}, {"frequency_cm-1": 844, "symmetry": "A (∥ b)", "relative_intensity": 0, "raman_active": true, "kinetic_energy": "O 99%", "motion": "stretches Si–O symmetrically"}, {"frequency_cm-1": 892, "symmetry": "A (∥ b)", "relative_intensity": 100, "raman_active": true, "kinetic_energy": "O 56%, Si 44%", "motion": "stretches Si–O antisymmetrically"}, {"frequency_cm-1": 903, "symmetry": "B (⊥ b)", "relative_intensity": 13, "raman_active": true, "kinetic_energy": "O 57%, Si 43%", "motion": "stretches Si–O antisymmetrically"}, {"frequency_cm-1": 909, "symmetry": "B (⊥ b)", "relative_intensity": 92, "raman_active": true, "kinetic_energy": "O 54%, Si 46%", "motion": "stretches Si–O antisymmetrically"}, {"frequency_cm-1": 925, "symmetry": "A (∥ b)", "relative_intensity": 0, "raman_active": true, "kinetic_energy": "O 55%, Si 45%", "motion": "stretches Si–O antisymmetrically"}, {"frequency_cm-1": 942, "symmetry": "B (⊥ b)", "relative_intensity": 95, "raman_active": true, "kinetic_energy": "O 57%, Si 43%", "motion": "stretches Si–O antisymmetrically"}, {"frequency_cm-1": 951, "symmetry": "A (∥ b)", "relative_intensity": 0, "raman_active": true, "kinetic_energy": "O 55%, Si 45%", "motion": "stretches Si–O antisymmetrically"}]}, "ground_state": {"method": "r²SCAN", "program": "dft", "energy_above_hull_meV_per_atom": 3, "magnetic_order": "none"}, "notes_on_the_results": {"notes": ["The second strongest line, at 942 cm⁻¹, is 95% as strong as the strongest, so a small error could make them change places.", "The Born charges, as means over directions and each element's atoms, are 2.51 for Sr, 2.01 for Pt, 2.86 for Si and −1.98 for O. A line's dipole needn't follow from the mean Born charges, since their principal values run from 1.99 to 3.28 for Sr and from −2.92 to −1.29 for O."]}, "run_times": {"this_property": ["r²SCAN DFPT Γ-point phonons, permittivity and Born charges with their ground state (25 atoms, 48 k-points, further k-points of its own for the field's response): 2.1 min on 16 vCPUs (AMD EPYC)."]}}